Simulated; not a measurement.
{"formula": "TaVO5", "space_group": "P4/n", "property": "electronic permittivity and Born charges", "method": {"name": "HSE06 perturbation theory, with the ions held, on the structure from r²SCAN", "program": "dft", "known_error": "In our tests of HSE06 on 19 crystals without moments, the electronic permittivity was typically 2% from the measured one, and at worst 35% too low."}, "notes": ["The indices and the reflectance, at normal incidence, hold well below the gap and above the vibrations, and the polarisability is by Clausius and Mossotti's relation. A single permittivity is a mean over directions, and the single index and the reflectance follow from the mean electronic permittivity. The principal indices are listed lowest first, and the birefringence is their spread.", "Tensors have x along a and y in the plane of a and b, and a Born tensor is that of the atom at its site's listed position, with a row for each direction of the field. An element's sites are numbered in the structure's order.", "The structure's stability wasn't tested in HSE06.", "The values leave out spin–orbit coupling.", "The remaining notes are on the crystal's structure and ground state.", "In our tests on thirteen oxides of pentavalent V, the gap in r²SCAN was from 13% narrower than the measured one to 30% wider, and more often wider."], "structure": {"origin_choice": 2, "cell": {"a": 6.749, "c": 3.989}, "sites": [["Ta", "2c", 0.25, 0.25, 0.2886], ["V", "2a", 0.25, 0.75, 0], ["O", "2c", 0.25, 0.25, 0.7442], ["O", "8g", 0.0417, 0.719, 0.7636]], "relaxed_in": "r²SCAN", "starting_structure": "a calculated one from the Open Quantum Materials Database"}, "values": {"electronic_permittivity": 4.6, "refractive_index": 2.14, "principal_refractive_indices": [2.009, 2.208, 2.208], "birefringence": 0.199, "reflectance_below_the_gap": 0.132, "electronic_polarisability_Å3_per_formula_unit": 11.8, "electronic_permittivity_tensor": [[4.87, 0, 0], [0, 4.87, 0], [0, 0, 4.04]], "born_charges_e": [{"site": "Ta", "mean": 8.1, "tensor": [[8.5, -0.64, 0], [0.64, 8.5, 0], [0, 0, 7.31]]}, {"site": "V", "mean": 5.0, "tensor": [[5.81, 0.47, 0], [-0.47, 5.81, 0], [0, 0, 3.39]]}, {"site": "O1", "mean": -2.76, "tensor": [[-1.41, 0.08, 0], [-0.08, -1.41, 0], [0, 0, -5.47]]}, {"site": "O2", "mean": -2.58, "tensor": [[-5.54, -0.06, -1.83], [-0.1, -0.9, -0.08], [-0.82, -0.09, -1.31]]}]}, "ground_state": {"method": "r²SCAN", "program": "dft", "energy_above_hull_meV_per_atom": 26, "magnetic_order": "none"}, "notes_on_the_results": {"notes": ["The remaining notes are on the crystal's structure and ground state.", "The crystal lies 26 meV per atom above another structure of this formula, a measured one (COD 1001386) in space group Pnma."]}, "run_times": {"this_property": ["HSE06 single point (14 atoms, 24 k-points): 12 s on 16 vCPUs (AMD EPYC).", "HSE06 DFPT permittivity and Born charges with their ground state (14 atoms, 24 k-points, further k-points of its own for the field's response): 62 s on 16 vCPUs (AMD EPYC).", "Together these used 20 vCPU-minutes."]}}